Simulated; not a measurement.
{"formula": "CsVF5", "space_group": "C2/c", "property": "effective masses", "method": {"name": "r²SCAN+U without spin–orbit coupling or phonons, as the bare bands' conductivity masses, averaged over each edge's carriers at 300 K", "program": "The DFT code and BoltzTraP2 26.3.1"}, "notes": ["A carrier's mass is the harmonic mean over directions.", "The distance to the next band is the least at one k-point, among the states within 0.1 eV of the edge.", "A density-of-states mass is that of one band with both spins which would hold as many carriers.", "The moments are held in their order, which a real crystal may have lost at 300 K. Another order, even of nearly the same energy, can halve or double a heavy mass.", "Values are capped at 50 mₑ. A heavier mass is only rough, and the interpolation's noise can make it far too light.", "These masses can depend strongly on the U, and with the same U two codes differed by a quarter in one of our tests. Real carriers in such a crystal may hop as small polarons, which are left out.", "Coordinates of k are in the reciprocal axes of the conventional cell.", "The remaining notes are on the crystal's structure and ground state.", "In our tests on five chlorides and bromides, the gap in r²SCAN with a U was up to 1.5 eV too narrow. We have tested no fluoride, whose gap may be several eV too narrow.", "r²SCAN+U can choose the wrong magnetic order, or give one to a crystal that really has none.", "A U can give moments to a compound with one d electron that really has none, as it does the metal SrVO₃, and VO₂, whose ions really pair.", "With a U, an order of the d orbitals can distort a crystal far more than it really does."], "caution": "Some of these results are doubtful; see the notes after them.", "structure": {"cell": {"a": 11.329, "b": 8.21, "c": 7.691, "beta": 132.75}, "sites": [["Cs", "4e", 0, 0.471, 0.25], ["V", "4a", 0, 0, 0], ["F", "4e", 0, 0.0434, 0.25], ["F", "8f", 0.005, 0.2173, 0.5434], ["F", "8f", 0.2178, 0.0023, 0.7181]], "relaxed_in": "r²SCAN+U (U = 1 eV on V)", "starting_structure": "a calculated one from the Alexandria database"}, "values": {"electron_mass_mₑ": "over 50", "electron_masses_by_direction_mₑ": {"along c": 32, "along b": "over 50", "normal to the bc plane": "over 50"}, "electron_density_of_states_mass_mₑ": 22, "effective_density_of_conduction_states_at_300_K_per_cm3": 2.5e+21, "conduction_bottom_at": "near k = (0, 0.49, 0)", "distance_to_the_next_conduction_band_of_its_spin_eV": 0.0, "distance_to_the_conduction_bottom_of_the_other_spin_eV": 0.7, "hole_mass_mₑ": "over 50", "hole_masses_by_direction_mₑ": {"along c": 34, "normal to the bc plane": "over 50", "along b": "over 50"}, "hole_density_of_states_mass_mₑ": 22, "effective_density_of_valence_states_at_300_K_per_cm3": 2.7e+21, "valence_top_at": "near k = (0, 0.49, 0)", "distance_to_the_next_valence_band_of_its_spin_eV": 0.0, "distance_to_the_valence_top_of_the_other_spin_eV": 2.28}, "ground_state": {"method": "r²SCAN+U", "program": "dft", "energy_above_hull_meV_per_atom": 47, "magnetic_order": "ferromagnetic", "kind_of_order_is_decided_in_this_method": false}, "notes_on_the_results": {"notes": ["Electrons, whose edge lies at a point near k = (0, 0.49, 0): 32.5 mₑ along c, 120 along b and 190 normal to the bc plane, with a harmonic mean of 68. Their density-of-states mass, that of one band with both spins which would hold as many carriers as all their valleys do, is 21.5 mₑ. At the edge's own wavevector, the next band of its spin lies 0.09 eV higher. Among the states within 0.1 eV of the edge, that vertical distance falls to zero. The other spin's edge lies about 0.70 eV higher.", "Holes, whose edge lies at a point near k = (0, 0.49, 0): 34.0 mₑ along c, 59 normal to the bc plane and 130 along b, with a harmonic mean of 56. Their density-of-states mass, that of one band with both spins which would hold as many carriers as all their valleys do, is 22.5 mₑ. At the edge's own wavevector, the next band of its spin lies 0.09 eV lower. Among the states within 0.1 eV of the edge, that vertical distance falls to zero. The other spin's edge lies about 2.28 eV lower.", "The gap of these bands, 1.46 eV, is well under HSE06's, 3.34, but HSE06 can overstate the gaps of such compounds, so either may be the nearer.", "A check of the slopes at some points suggests that the interpolation makes the holes about 7% too light.", "The remaining notes are on the crystal's structure and ground state.", "The crystal's structure is within 0.1 Å of space group Imma.", "The crystal's relaxation began in space group Imma with 14 atoms in the primitive cell, and didn't keep that symmetry.", "The crystal lies 47 meV per atom above another structure of this formula, one built by analogy with a form of RbCrF₅, in space group Pmc2_1.", "The magnetic order is undecided, since the lowest states are too close to rank with confidence."], "on_the_method": {"known_error": "We have no test on magnets or on bands as narrow as its electrons' and holes', whose masses depend strongly on the functional and the U, and whose real carriers often hop as small polarons."}}, "run_times": {"this_property": ["r²SCAN+U single point with band energies, 4 runs (14 atoms, 192 k-points, spin-polarised): from 22 s (bands at 96 k-points) to 44 s (bands at 320 k-points) on 16 vCPUs, summing to 2.2 min.", "BoltzTraP2, band interpolation and Boltzmann transport (14 atoms, 6 bands, 121 irreducible k-points): 5 s on 4 vCPUs (AMD EPYC).", "Together these used 35 vCPU-minutes."]}}